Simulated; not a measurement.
{"formula": "YbGe2VO7", "space_group": "P1", "property": "magnetic ground state among collinear orders", "method": {"name": "r²SCAN+U (U = 1 eV on V)", "program": "dft", "known_error": "On oxides and halides with a U in our tests, it told rightly whether a magnet has a net moment or is an antiferromagnet in 158 of 184, missed measured ordered moments by 0.3 μB on average, and gave an order to 10 of 11 that really have none."}, "notes": ["The moments are spins alone, and a site's is that within a sphere whose radius is about 0.4 of its atom's shortest bond.", "The values with spin–orbit coupling rest on a further run, with no atom moved and the spins started along c. All the others leave it out.", "r²SCAN binds trivalent Yb too weakly, by about 0.6 eV for each Yb atom beyond its usual error, and divalent YbCl₂ by 0.4, in our tests against measurement. It also puts Yb's filled 4f levels too high, which narrows the gap of a compound of divalent Yb or closes it.", "Beside the open 4f shell of trivalent Ce, Eu or Yb, the gap in r²SCAN+U usually opens at the 4f levels, and was 4 to 8 times too narrow in our tests on five oxides.", "With a U, an order of the d orbitals can distort a crystal far more than it really does."], "caution": "Some of these results are doubtful; see the notes after them.", "structure": {"cell": {"a": 4.82, "b": 5.439, "c": 5.451, "alpha": 104.12, "beta": 98.05, "gamma": 95.02}, "sites": [["Yb", "1a", 0, 0, 0], ["Ge", "1a", 0.384, 0.9513, 0.525], ["Ge", "1a", 0.55, 0.5021, 0.067], ["V", "1a", 0.959, 0.3986, 0.6195], ["O", "1a", 0.1695, 0.1571, 0.4104], ["O", "1a", 0.1973, 0.7555, 0.671], ["O", "1a", 0.2366, 0.3159, 0.8995], ["O", "1a", 0.4353, 0.7957, 0.2096], ["O", "1a", 0.7114, 0.1012, 0.6972], ["O", "1a", 0.7395, 0.3565, 0.2734], ["O", "1a", 0.7723, 0.6075, 0.8728]], "relaxed_in": "r²SCAN+U (U = 1 eV on V)", "starting_structure": "a calculated one from the Alexandria database"}, "values": {"magnetic_order": "antiferromagnetic", "kind_of_order_is_decided_in_this_method": true, "net_moment_μB_per_formula_unit": 0.0, "site_moments_μB": {"Yb": [0.79, -0.79], "V": [1.42, -1.42]}, "with_spin_orbit": {"sizes_of_spin_moments_μB": {"Yb": 0.72, "V": 1.43}}, "without_it_on_the_same_k_points": {"sizes_of_spin_moments_μB": {"Yb": 0.79, "V": 1.42}}, "list_of_orders": [{"order": "spins opposed in all of the V–V pairs at 4.80 Å, half at 5.44 Å and all of the V–Yb pairs at 3.33 Å", "energy_meV_per_magnetic_atom": -16.1}, {"order": "spins opposed in all of the V–V pairs at 4.80 Å, half at 5.44 Å and none of the V–Yb pairs at 3.33 Å", "energy_meV_per_magnetic_atom": -9.3}, {"order": "spins opposed in all of the V–V pairs at 4.80 Å, none at 5.44 Å and all of the V–Yb pairs at 3.33 Å", "energy_meV_per_magnetic_atom": -3.2}, {"order": "the ground state's order (spins opposed in none of the V–V pairs at 4.80 Å, half at 5.44 Å and all of the V–Yb pairs at 3.33 Å)", "energy_meV_per_magnetic_atom": -2.2}, {"order": "parallel spins", "energy_meV_per_magnetic_atom": 0}]}, "ground_state": {"method": "r²SCAN+U", "program": "dft", "energy_above_hull_meV_per_atom": 38}, "notes_on_the_results": {"notes": ["By their coarse meshes of k-points, the list's energies can be several meV off.", "The crystal's relaxation began in space group C2 with 11 atoms in the primitive cell, and didn't keep that symmetry.", "V spins are parallel out to 4.82 Å, and opposed in half of the V–V pairs at 5.45 Å and in all at 6.70 Å. Yb spins are parallel out to 4.82 Å, and opposed in half of the Yb–Yb pairs at 5.45 Å and in all at 6.70 Å. The spins form (001) layers 2.0 to 3.2 Å apart, two up and two down.", "This is the lowest state found from 13 collinear starts. The list's distances and energies, per Yb or V atom, are from rougher runs with fewer k-points, on the structure to which parallel spins first relaxed. With the two compared states relaxed and with the full k-points, this state lies 29 meV per Yb or V atom below parallel spins. The order that is lowest in the list ends 1.2 meV per Yb or V atom above this one. The list leaves out further states, from +5.5 up.", "This order ends lower than in the list, after a relaxation that strains the crystal by up to 1.9% and shifts atoms by up to 0.17 Å.", "Parallel spins gain 15.7 meV per Yb or V atom by a distortion that changes the crystal's symmetry, to which an opposed order led, and the comparison allows for that. Much of that gain may come from another filling of the f orbitals, and not from the atoms' moves.", "The electrons with a U may settle in several states, and this is the lowest that a search found in this cell. The orbitals with a U have less symmetry than the starting structure, and the atoms were free to follow."]}}